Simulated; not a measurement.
{"formula": "CoPt2", "space_group": "I4/mmm", "property": "optical response and colour of a metal", "method": {"name": "r²SCAN", "program": "dft", "known_error": "In our tests on 21 metals, its reflectance near 633 nm missed the measured one by 4 percentage points in the median, but by 19 to 28 in copper, TiN and AuAl₂, and in an earlier test by 38 in VN."}, "notes": ["The spectrum is that of independent particles, without local fields or spin–orbit coupling. The free electrons' damping isn't calculated, but taken as 0.1 eV. The transitions between bands are smeared by 0.1 eV, and their lifetimes, which would smooth peaks and dips, are left out.", "A reflectance is a flat surface's at normal incidence, and the colour is that of its mirror reflection in daylight. They and ε are means over polarisations. The film is free-standing and has that mean ε, and the sunlight is AM1.5G. The sphere is far smaller than the wavelength, and a value for a range is a mean over photon energy.", "These are the figures of the magnetic order that is given, and can change much with that order. The plasma energy and colour can be far off if the moments are false.", "The lowest plasmon is taken as the first energy at which ε₁ rises through zero with an ε₂ under 2, or under 5 if that zero is sharp.", "The remaining notes are on the crystal's structure and ground state.", "r²SCAN can give a metal moments that are too large, or that the real one lacks, and can choose the wrong order."], "structure": {"cell": {"a": 2.712, "c": 11.438}, "sites": [["Co", "2a", 0, 0, 0], ["Pt", "4e", 0, 0, 0.3426]], "relaxed_in": "r²SCAN", "starting_structure": "a calculated one from the Alexandria database"}, "values": {"unscreened_plasma_energy_of_free_electrons_eV": 7.01, "least_unscreened_plasma_energy_over_polarisations_eV": 5.51, "polarisation_of_plasmon_and_onset": "across c", "lowest_plasmon_eV": null, "interband_onset_eV": null, "reflectance_percent": {"450 nm": 65, "550 nm": 69, "633 nm": 72, "650 nm": 72}, "permittivity_at_633_nm": {"ε1": -17, "ε2": 25}, "interband_ε2": {"0.5 eV": 74, "0.75 eV": 68, "1 eV": 49, "1.25 eV": 47, "1.5 eV": 36, "2 eV": 23, "3 eV": 14, "5 eV": 6.5}, "plasmonic_quality_−ε1/ε2_at_633_nm": 0.68, "colour_CIELAB": {"L*": 86, "a*": 1, "b*": 4, "C*": 4}, "sunlight_absorbed_by_an_opaque_piece_percent": 27, "daylight_through_a_10_nm_film_percent": 18, "width_of_hyperbolic_range_eV": 0.0, "absorption_of_a_small_sphere_in_water_um2_per_um3": {"400 to 700 nm": 13, "700 to 1350 nm": 2.8}, "mean_interband_ε2_from_800_to_2500_nm": 54}, "ground_state": {"method": "r²SCAN", "program": "dft", "energy_above_hull_meV_per_atom": 0, "magnetic_order": "ferromagnetic"}, "notes_on_the_results": {"notes": ["The free electrons' plasma energy is 7.01 eV (7.6 across c and 5.5 along c). The plasmon is given for light polarised across c, where the crystal conducts best. That polarisation's ε₁ first rises through zero at 6.58 eV, but with an ε₂ of 4.3 that is too damped to count as a plasmon. With such a loss a zero counts only if its width is under a fifth of its energy, and this one's width is 6.30 eV. That polarisation has no plasmon up to 24 eV.", "For light polarised across c, the ε₂ of the transitions between bands is already over 1 at 0.3 eV, the lowest energy that is looked at, so no onset is given.", "At 633 nm, depending on the polarisation, it reflects 72% across c and 70% along c, a contrast of 3 points by the unrounded values.", "The absorption of a small sphere of it in water has no strong, clear peak between 0.5 and 5 eV, but rises to 82 μm² per μm³ by 5 eV. The sphere's plasmon needs ε₁ near −3.5 and a small ε₂.", "From 7.36 eV to 7.62 eV, ε₁ is negative for one polarisation and positive for another, and that is the widest of several such stretches. But to count as hyperbolic it has to be larger in size than ε₂ in both, and no such range is 0.05 eV wide. Within that stretch it comes nearest at 7.52 eV, where ε is −0.24 + 4.1i across c and 0.24 + 4.1i along c."]}, "run_times": {"this_property": ["r²SCAN single point with independent-particle optics (3 atoms, 4,608 k-points, 29 empty bands, spin-polarised): 7.4 min on 4 vCPUs (AMD EPYC)."]}}